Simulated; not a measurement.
{"formula": "ScAl7N8", "space_group": "Cm", "property": "a dopant's or impurity's charge states, levels and formation energy", "of": {"defect": "Hf on Al's site", "site": ["Al", "2a", 0.0914, 0, 0.6677]}, "series": ["Guests on Al's site in ScAl7N8 (Cm)", "Hf on Al's site in different crystals"], "results": {"r²SCAN": {"method": {"name": "r²SCAN supercell at one k-point, searched from several starting structures in PBEsol, corrected for its size, and set against HSE06's band edges, with the energies of the states that are stable or nearly so from a larger supercell of 128 atoms", "program": "VASP 6.6.1 for the supercells and the alignment of the band edges, and our DFT code for the host's permittivities, gap in HSE06 and competing phases, with our own scripts for the search, the relaxations and the size correction", "known_error": "As it's run here, against 33 measured levels of 4d and 5d metals on a site (21 in Si or Ge), this method was 0.18 eV off on average, or 14% of the gap (35% at worst), and mostly too high, where guessing mid-gap is 26% off. Any that it didn't find in the gap (5) count as at its edge. That passed our mark. As it's run here, 16 levels of single donors were 0.12 eV from measured ones on average, or 39% of their mean depth. It gave no value for 4 more, which may be the harder ones. The tests of the method as it's run here weren't blind: the calculation, and our rules for which values count, were refined after results on those cases had been seen, though nothing was fitted to them. With earlier builds and no larger supercell, a blind test missed our pass mark on 20 donors, whose depths were 0.15 eV from measured ones on average (75% of the mean depth). Formation energies were checked only for 8 interstitial 3d metals in Si, and were 0.43 eV (16%) from measured ones on average, and mostly too low.", "formation_energies": "They are VASP's, all raised by 0.09 eV, which is our DFT code's difference from it on single points at a charge of +1, each with its own elements. That is because VASP's PAW files here are lighter."}, "values": {"host_band_gap_in_HSE06_eV": 5.35, "stable_charges": [1, 0], "further_charges_may_be_stable": true, "transition_levels": [{"charges": "+1/0", "above_valence_band_eV": null, "below_conduction_band_eV": null}], "formation_energy_with_fermi_level_at_valence_band_top_eV": {"+1": -1.15, "0": null, "-1": 8.6, "-2": 14.44}, "formation_energy_with_fermi_level_in_mid_gap_eV": 1.53, "growth_for_these_energies": {"favours_the_defect": "most", "chemical_potentials_from_elements_at_0_K_eV": {"Hf": -1.7, "Al": -0.21}, "in_equilibrium_with": ["the phases into which the crystal would decompose, in its place", "solid AlN from the Materials Project", "solid ScN from the Materials Project", "solid Sc₁₉HfN₂₀ (structure from our own calculations)"]}, "unpaired_electrons": {"+1": 0, "0": 1}}, "bader_charges": {"method": "Bader's partition of r²SCAN's density in our DFT code, on VASP's structures and spins, in units of e. They are usually much smaller than formal charges.", "by_the_cell's_charge": {"+1": {"guest": 2.34, "atom_that_it_replaces": 2.49, "nearest_neighbours": [{"element": "N", "count": 4, "mean_charge": -2.24, "in_the_perfect_crystal": -2.46}]}}}, "second_code": {"method": "Our DFT code repeated the stable states in r²SCAN as single points on VASP's structures and spins, with its own PAW files and its own energies of the elements. It then searched each for a lower electronic state, with the spin free and the atoms held. The structures, the band edges, any change in a larger supercell and any hydrogen-like estimate are taken from the first calculation, so those aren't checked. For a localised carrier only the closed shell at its structure was repeated, since its energy is taken from that.", "formation_energy_from_the_elements_in_mid_gap": {"VASP_eV": -0.05, "dft_eV": 0.04}, "search_by_charge": {"+1": "It found no state more than 0.05 eV lower."}}}, "HSE06": {"method": {"name": "HSE06 supercell at one k-point, with the atoms relaxed from where r²SCAN left them after a search in PBEsol, and corrected for its size, with r²SCAN's changes of energy in a larger supercell of 128 atoms", "program": "Our DFT code, after the semilocal runs in VASP 6.6.1, with our own scripts for the search, the relaxations and the size correction", "known_error": "As it's run here, against 33 measured levels of 4d and 5d metals on a site (21 in Si or Ge), this method was 0.12 eV off on average, or 10% of the gap (32% at worst), and mostly too high, where guessing mid-gap is 26% off. Any that it didn't find in the gap (6) count as at its edge. That passed our mark. As it's run here, 19 levels of single donors were 0.10 eV from measured ones on average, or 32% of their mean depth. It gave no value for 1 more, which may be the harder ones. The tests of the method as it's run here weren't blind: the calculation, and our rules for which values count, were refined after results on those cases had been seen, though nothing was fitted to them. With an earlier build of VASP, no larger supercell and the atoms held, a blind test missed our pass mark on 20 donors, whose depths were 0.13 eV from measured ones on average (59% of the mean depth)."}, "values": {"host_band_gap_eV": 5.35, "stable_charges": [1, 0, -1], "further_charges_may_be_stable": true, "transition_levels": [{"charges": "+1/0", "above_valence_band_eV": 4.7, "below_conduction_band_eV": 0.64}, {"charges": "0/-1", "above_valence_band_eV": 4.97, "below_conduction_band_eV": 0.37}], "capture_of_a_carrier": {"charge_before": 0, "captures": "hole", "zero_phonon_line_eV": 4.7, "relaxation_energy_eV": 0.92, "mean_phonon_energy_meV": 71, "huang_rhys_factor": 13.0, "classical_barrier_to_nonradiative_capture_eV": 3.9, "emission_peak_if_radiative_eV": 3.79, "emission_width_at_300_K_eV": 0.64}}}, "DD-RSH-CAM": {"method": {"name": "DD-RSH-CAM supercell at one k-point, with the atoms relaxed from where r²SCAN left them after a search in PBEsol, and corrected for its size, with r²SCAN's changes of energy in a larger supercell of 128 atoms", "program": "Our DFT code, after the semilocal runs in VASP 6.6.1, with our own scripts for the search, the relaxations and the size correction", "known_error": "As it's run here, against 31 measured levels of 4d and 5d metals on a site (21 in Si or Ge), this method was 0.17 eV off on average, or 13% of the gap (32% at worst), and mostly too high, where guessing mid-gap is 25% off. Any that it didn't find in the gap (6) count as at its edge. That passed our mark. It gave no value for 2 more. As it's run here, 20 levels of single donors were 0.15 eV from measured ones on average, or 50% of their mean depth, and mostly too deep. The tests of the method as it's run here weren't blind: the calculation, and our rules for which values count, were refined after results on those cases had been seen, though nothing was fitted to them. With an earlier build of VASP, no larger supercell and the atoms held, a blind test missed our pass mark on 17 donors, whose depths were 0.19 eV from measured ones on average (79% of the mean depth)."}, "values": {"host_band_gap_eV": 6.0, "stable_charges": [1, 0, -1], "further_charges_may_be_stable": true, "transition_levels": [{"charges": "+1/0", "above_valence_band_eV": 5.28, "below_conduction_band_eV": 0.72}, {"charges": "0/-1", "above_valence_band_eV": 5.54, "below_conduction_band_eV": 0.47}], "capture_of_a_carrier": {"charge_before": 0, "captures": "hole", "zero_phonon_line_eV": 5.28, "relaxation_energy_eV": 0.99, "mean_phonon_energy_meV": 72, "huang_rhys_factor": 13.8, "classical_barrier_to_nonradiative_capture_eV": 4.66, "emission_peak_if_radiative_eV": 4.29, "emission_width_at_300_K_eV": 0.67}}}}, "agreement": "The functionals r²SCAN, HSE06 and DD-RSH-CAM agree that this defect can turn positive (a donor level), but not on whether it can also turn negative (an acceptor level): in r²SCAN it is stable at a charge of +1 and 0; in HSE06 and DD-RSH-CAM at +1, 0 and −1. A level counts here however deep it is, and needn't dope the crystal. Further charges may be stable in each. Of the levels that can be compared, (0/−1) differs most: HSE06 and DD-RSH-CAM put it 93% and 92% of the way up their gaps, and differ by 1% of the gap. Levels that aren't settled in r²SCAN are left out of this comparison, and may differ more. These results aren't independent: the hybrids start from r²SCAN's structures and spins, or from each other's, and try no other charge, and r²SCAN takes HSE06's band edges.", "formation_energy_from_the_elements_in_mid_gap": {"about": "The guest comes from its element at 0 K, and any atom that it replaces returns to its own, so no compound limits their chemical potentials. The Fermi level is in the middle of HSE06's gap, and each method has its own lowest charge there. The elements have r²SCAN's structures and magnetic orders in each method, but for weak moments and moves worth under 0.05 eV, and any change that r²SCAN found in a larger supercell is added in each. Unless it's noted otherwise, the r²SCAN and rev-vdW-DF2 values are VASP's, shifted by our DFT code's difference from it on single points in r²SCAN. The HSE06 value comes from the same code and supercells as its levels, with no dispersion forces. The rev-vdW-DF2 value comes from single points in VASP on r²SCAN's structures and spins, at each charge within 0.5 eV of the lowest in r²SCAN. HSE06's and rev-vdW-DF2's formation energies haven't been checked against measurements. HSE06's value rests on elemental Hf, and a hybrid is poorly suited to a metal with partly filled d bands.", "r²SCAN": {"program": "VASP, shifted towards our DFT code", "charge": 1, "energy_eV": 0.04}, "HSE06": {"program": "our DFT code", "charge": 1, "energy_eV": 0.11, "by_charge_with_fermi_level_at_valence_band_top_eV": {"+1": -2.56, "0": 2.14, "−1": 7.11}}, "rev-vdW-DF2": {"program": "VASP, shifted towards our DFT code", "charge": 1, "energy_eV": 0.33}, "agreement": {"on_the_sign": "too near zero to tell", "spread_eV": 0.29, "spread_as_percent_of_the_mean_size": 181}}, "explaining_quantities": {"about": "These are for the first supercell, and the charges that came out stable, except those whose energy is only an estimate. Each functional relaxes from the last one's structure, and stops once it's predicted to gain under 8 meV more (16 in r²SCAN, after its first step), so distances may be a few hundredths of an Å off its own minimum, or still the last one's. One k-point can split bonds that should be equal, by as much as 6% for a soft centre in a narrow gap, and so a splitting of that size doesn't show a real distortion. A guest's move off its site may be false too. Orbitals are Kohn–Sham ones at the supercell's one k-point, which misses the band edges, and count from that functional's own valence-band top with no correction for the cell's charge, so they aren't transition levels. The nearest atoms needn't all be bonded.", "host_band_edges_on_r²SCAN's_structure_with_the_mean_potentials_aligned": {"r²SCAN": {"valence_band_top_eV": 0.0, "conduction_band_bottom_eV": 4.67}, "HSE06": {"valence_band_top_eV": -0.62, "conduction_band_bottom_eV": 4.72}}, "host_static_permittivity_in_r²SCAN_principal_values": [8.4, 8.5, 10.1], "r²SCAN": {"moments_and_shares": "within VASP's atomic spheres", "nearest_atoms_of_the_replaced_atom_Å": {"N": [1.89, 1.92, 1.92, 1.92]}, "by_charge": {"+1": {"no_atom_moved_in_this_functional": true, "nearest_atoms_Å": {"N": [2.01, 2.04, 2.04, 2.05]}, "guest_off_its_site_Å": 0.06, "largest_move_of_a_host_atom_Å": 0.14, "the_cell's_moment_μB": 0, "highest_filled_orbital": {"eV": -0.11, "percent_on_the_guest": 0}, "lowest_empty_orbital": {"eV": 4.63, "percent_on_the_guest": 36}}, "0": {"is_settled": false, "nearest_atoms_Å": {"N": [2.05, 2.05, 2.08, 2.16]}, "guest_off_its_site_Å": 0.19, "largest_move_of_a_host_atom_Å": 0.22, "percent_of_the_trapped_carrier_on_the_guest": 43}}}, "HSE06": {"moments_and_shares": "Hirshfeld's and Voronoi's, in our DFT code", "nearest_atoms_of_the_replaced_atom_Å": {"N": [1.9, 1.92, 1.92, 1.92]}, "by_charge": {"+1": {"nearest_atoms_Å": {"N": [2.03, 2.04, 2.04, 2.06]}, "guest_off_its_site_Å": 0.05, "largest_move_of_a_host_atom_Å": 0.15, "the_cell's_moment_μB": 0, "highest_filled_orbital": {"eV": -0.16, "percent_on_the_guest": 0}, "lowest_empty_orbital": {"eV": 5.51, "percent_on_the_guest": 23}}, "0": {"nearest_atoms_Å": {"N": [2.06, 2.06, 2.07, 2.14]}, "guest_off_its_site_Å": 0.19, "largest_move_of_a_host_atom_Å": 0.24, "the_cell's_moment_μB": 1, "moment_on_the_guest_μB": 0.32, "highest_filled_orbital": {"eV": 4.05, "percent_on_the_guest": 26}, "lowest_empty_orbital": {"eV": 5.46, "percent_on_the_guest": 27}}, "-1": {"nearest_atoms_Å": {"N": [2.07, 2.1, 2.1, 2.25]}, "guest_off_its_site_Å": 0.31, "largest_move_of_a_host_atom_Å": 0.32, "the_cell's_moment_μB": 2, "moment_on_the_guest_μB": 0.68, "highest_filled_orbital": {"eV": 4.1, "percent_on_the_guest": 29}, "lowest_empty_orbital": {"eV": 5.78, "percent_on_the_guest": 22}}}}, "DD-RSH-CAM": {"moments_and_shares": "Hirshfeld's and Voronoi's, in our DFT code", "nearest_atoms_of_the_replaced_atom_Å": {"N": [1.9, 1.92, 1.92, 1.92]}, "by_charge": {"+1": {"nearest_atoms_Å": {"N": [2.03, 2.05, 2.05, 2.07]}, "guest_off_its_site_Å": 0.05, "largest_move_of_a_host_atom_Å": 0.15, "the_cell's_moment_μB": 0, "highest_filled_orbital": {"eV": -0.18, "percent_on_the_guest": 0}, "lowest_empty_orbital": {"eV": 6.45, "percent_on_the_guest": 24}}, "0": {"nearest_atoms_Å": {"N": [2.06, 2.07, 2.07, 2.15]}, "guest_off_its_site_Å": 0.18, "largest_move_of_a_host_atom_Å": 0.24, "the_cell's_moment_μB": 1, "moment_on_the_guest_μB": 0.32, "highest_filled_orbital": {"eV": 4.23, "percent_on_the_guest": 26}, "lowest_empty_orbital": {"eV": 6.37, "percent_on_the_guest": 27}}, "-1": {"nearest_atoms_Å": {"N": [2.08, 2.11, 2.11, 2.26]}, "guest_off_its_site_Å": 0.31, "largest_move_of_a_host_atom_Å": 0.33, "the_cell's_moment_μB": 2, "moment_on_the_guest_μB": 0.69, "highest_filled_orbital": {"eV": 4.29, "percent_on_the_guest": 30}, "lowest_empty_orbital": {"eV": 6.69, "percent_on_the_guest": 14}}}}}, "structure": {"host": {"relaxed_in": "r²SCAN", "relaxed_by": "our DFT code", "cell": {"a": 10.037, "b": 6.322, "c": 7.426, "beta": 132.42}, "sites": [["Sc", "2a", 0, 0, 0], ["Al", "2a", 0.0914, 0, 0.6677], ["Al", "2a", 0.5068, 0, 0.0055], ["Al", "2a", 0.5827, 0, 0.6645], ["Al", "4b", 0.2545, 0.253, 0.5017], ["Al", "4b", 0.3413, 0.2476, 0.1728], ["N", "2a", 0.2063, 0, 1.0004], ["N", "2a", 0.2828, 0, 0.6684], ["N", "2a", 0.7005, 0, 0.0034], ["N", "2a", 0.7621, 0, 0.6476], ["N", "4b", 0.0329, 0.2643, 0.1804], ["N", "4b", 0.4455, 0.2523, 0.5034]], "starting_structure": "an ordered model of a disordered alloy, made by putting other elements into a structure from the Materials Project or the Crystallography Open Database and relaxing it with the learned potential PET-OMat"}, "defect_in_r²SCAN": {"supercell_vectors_Å": [[-5.012, 6.322, 5.48], [5.012, 6.322, -5.48], [-5.026, 6.322, -5.484]], "the_16_nearest_atoms_from_the_guest_by_charge_Å": {"+1": [["N", -0.51, 0.0, 1.95], ["N", -0.63, 1.68, -0.96], ["N", -0.63, -1.68, -0.96], ["N", 2.05, 0.0, 0.02], ["N", -3.08, 0.0, -0.11], ["Al", -2.54, -1.6, -0.92], ["Al", -2.54, 1.6, -0.92], ["Al", 2.57, -1.63, -0.92], ["Al", 2.57, 1.63, -0.92], ["Al", 0.03, -1.63, -2.76], ["Al", 0.03, 1.63, -2.76], ["Sc", -2.6, 0.0, 1.88], ["Al", 2.59, 0.0, 1.9], ["Al", -0.01, -3.22, -0.01], ["Al", -0.02, 3.22, -0.01], ["Al", 0.03, -1.59, 2.83]], "0, not settled": [["N", -0.52, -1.72, -0.97], ["N", -0.52, 1.72, -0.98], ["N", -0.29, 0.0, 2.06], ["N", 2.16, 0.0, 0.04], ["Sc", -2.38, 0.0, 1.83], ["N", -3.01, 0.0, -0.17], ["Al", -2.43, 1.6, -0.92], ["Al", -2.43, -1.6, -0.93], ["Al", 0.16, -1.64, -2.75], ["Al", 0.16, 1.63, -2.75], ["Al", 0.11, 3.22, 0.0], ["Al", 0.11, -3.22, 0.0], ["Al", 2.67, 1.6, -0.9], ["Al", 2.67, -1.61, -0.9], ["Al", 0.18, 1.58, 2.86], ["Al", 0.18, -1.59, 2.86]]}}}, "notes": {"on all the methods": ["Charges from +1 to −3 were calculated, in a supercell of 64 atoms whose images lie 9.8 Å apart. There, at one mean-value k-point, away from Γ, VASP relaxed 107 defect structures with PBEsol, and then, with r²SCAN, the best at each charge that the defect held. A relaxation stops, often at its first step in the second functional, once it is predicted to gain under 4 meV more in the first or 8 meV in the second (16 after its first step), and that gain is counted. One that runs out of steps may have up to 50 meV left. The size correction (after Kumagai and Oba) uses a static permittivity of 8.4 to 10.1 by axis. Of the structures in PBEsol, 20 began from random distortions on the reported site, at charges of +1, 0 and −1. Where PBEsol left other forms near the best there, the lowest few were relaxed in r²SCAN too. Last, two in PBEsol began from the best structure of a nearby charge. That stage found no clearly lower state that is counted. Each of three sites of Al had its own search through the charges. The numbers here are for the site Al1, on which the defect costs least in r²SCAN, to within 0.05 eV, at a charge of 0. Of the five sites that Al has, only three were calculated.", "The levels on the other sites are only for information, and are from r²SCAN's energies in the first supercell, counted from HSE06's valence-band top. On Al2 it costs 0.02 eV less in mid-gap, and has (+1/0) at 4.39 eV; (0/−1) at 4.83 eV. On Al4 it costs 0.19 eV more in mid-gap, and has (+1/0) at 4.38 eV; (0/−1) at 4.99 eV.", "Only the nearest neighbours are listed, so longer bonds may be left out.", "An element's sites are numbered in the order in which the structure lists them.", "Every value leaves out spin–orbit coupling, which in r²SCAN hardly changes the host's gap. It is strong in the 5d shell of Hf, so any level or spin that involves that shell is less sure.", "The host was relaxed with its symmetry kept. On a coarser k-mesh that both codes took, VASP's gap with the supercell's PAW files differs from our DFT code's in HSE06 by −0.011 eV (−0.2%), and in DD-RSH-CAM by −0.051 eV (−0.8%). The conduction-band bottom is set by our DFT code's gap, so depths below it from VASP's cells would change by as much against VASP's own.", "DD-RSH-CAM's share of exact exchange comes from the electronic permittivity in r²SCAN, and wasn't made self-consistent. Fitted to the screening in the random-phase approximation on r²SCAN's bands, its inverse range is 1.42 Å⁻¹.", "The search can still miss a lower structure. In 91 settled defects of a random sample, twelve further random starting structures at each charge that they held lowered the least energy at some Fermi level by over 0.1 eV in 11, in r²SCAN's first supercell. The median of those falls was 0.4 eV (17% of the gap), and the largest 1.9 eV. Counting unstable charges too, 27 of 424 states fell by over 0.1 eV. This record's values include no such further random structures.", "To scale any error here, 0.1 eV is 1.9% of this crystal's gap in HSE06. The tests and other runs of ours that the methods' notes cite mostly used earlier builds of the programs."], "on r²SCAN": ["Aligned by the mean electrostatic potential, HSE06's valence-band top lies 0.62 eV below r²SCAN's, and its conduction-band bottom 0.05 eV above r²SCAN's, whose gap is 4.67 eV with the supercell's settings. Unless it is said below, a deep level stays put while those edges move, so its depth changes by that edge's shift.", "With r²SCAN, VASP also relaxed the states that are stable or nearly so in a larger supercell, of 128 atoms whose images lie 11.9 Å apart, and corrected them likewise. That changed their energies by +0.03 eV at +1, +0.06 eV at 0 with the electron trapped and +0.04 eV at −1. The results include those changes, while the structures and the relaxation that follows a capture are the first cell's. Any other charge takes the change of the nearest one that was repeated without a trapped carrier. Counting from the valence-band top, the first cell alone gave (+1/0) at 4.24 eV. Not all of that is settled.", "It isn't known whether the defect can turn negative.", "At a charge of +1, it has 4 N at 2.01 to 2.05 Å, where Al had 4 N at 1.91 Å. At a charge of 0 the defect has the localised electron. 43% of its orbital is on one Hf, with 36% on one Sc nearby. The Hf's 4 bonds to N, of 2.01 to 2.05 Å, lengthen by between 0.01 and 0.11 Å.", "These energies put the crystal 84 meV per atom above its competing phases of other formulas, so it is taken as level with them, which narrows the chemical potentials' range or fixes them.", "The following capture's numbers are only for information, and aren't settled, since the energy of one of its two charges isn't. At a charge of 0 the defect can capture a hole from the valence-band top, which frees 4.27 eV. The atoms then move, by 2.0 amu^½ Å in mass-weighted distance, and give 0.79 eV to phonons, so the emission peaks at 3.48 eV. Of that relaxation, 0.23 eV is the correction for the cell's size, mostly for the ions' polarisation beyond it. The motion and its forces are only those within the cell. By the forces that set off that motion, the phonons' mean energy is 73 meV, and so the Huang–Rhys factor is 11. That makes the band 0.56 eV wide at half its height in the cold, and 0.60 eV at 300 K. The two states' parabolas cross 3.8 eV up, which is the classical barrier to capture without light. Any error in HSE06's gap passes into these energies.", "Where Hf has a partly filled d or f shell, its levels are less sure, since r²SCAN misplaces such a shell.", "At a charge of 0 the electron settles deeply on Hf, whose empty levels r²SCAN may put far too low, so that charge's energy and levels aren't settled.", "These numbers aren't settled, and are only for information. With the Fermi level at the valence-band top, the formation energy came out at 3.12 eV at a charge of 0. A localised carrier's energy is from an orbital of the distorted cell without it, and moves with its band edge from r²SCAN to HSE06. Counted from the valence-band top, the runs put the level (+1/0) at 4.27 eV.", "With the Fermi level at the valence-band top, the formation energy is 20.56 eV at a charge of −3. By these runs that charge is never stable, and in a larger cell the defect may not keep it.", "N₂ is taken as no richer than at 1000 K and 1 bar, and all else is at 0 K. With the Fermi level less than 1.15 eV above the valence-band top its energy is below zero, so it would form until it had pushed the Fermi level back. No growth is in equilibrium with so unstable a crystal. ", "HSE06 often makes so wide a gap too narrow, by a few tenths of an eV or, in the widest, by over 2 eV, so levels may lie further from one edge or both than is given, and one just inside the true gap may be missed. The edges' error also passes into the formation energies of charged states, and of those with a shallow or localised carrier.", "The chemical potentials rest on energies at 0 K in r²SCAN, by our DFT code, of the elements, the host and any competing phases, each relaxed within its symmetry and searched for lower magnetic states in small cells. Those phases were picked from lists of known and predicted crystals by earlier calculations and learned potentials' estimates, so one may have been missed. Unmeasured cells that seem to be only the host with a little of the guest weren't counted.", "The formation energy depends only on the difference between the two chemical potentials, and other pairs may give the same.", "The potentials depend on a compound of which our lists have no measured structure. If it isn't really so stable, the defect would usually cost less."], "on HSE06": ["Our DFT code then relaxed the perfect cell and six of the defect's structures in HSE06, on the same lattice. The perfect cell's atoms moved by up to 0.01 Å, which gained 0.01 eV, and the defect's structures were given the same moves beforehand. The valence-band top and the gap of 5.35 eV are HSE06's by our DFT code for the crystal's own cell, whose atoms were relaxed likewise, but on a k-mesh and with its symmetry kept. That hardly changed the gap.", "At each structure's end our DFT code searched for a lower electronic state, with the net spin free. The atoms were held in that search, so it can miss a state that is lower only once they have moved. For the states that count it found none more than 0.03 eV lower.", "With r²SCAN, VASP also relaxed the states that are stable or nearly so in a larger supercell, of 128 atoms whose images lie 11.9 Å apart, and corrected them likewise. That changed their energies by +0.03 eV at +1, +0.06 eV at 0 and +0.04 eV at −1. HSE06 wasn't run in that cell, and its energies at those charges are given the same changes. Any other charge takes the change of the nearest one that was repeated without a trapped carrier. Where its own electron is spread and not trapped, that state takes the change of the one without it.", "As the Fermi level rises through the gap, the defect's charge goes from +1 to 0, then −1. (+1/0) lies 4.70 eV above the valence-band top and 0.64 eV below the conduction-band bottom. (0/−1) lies 4.97 eV above the valence-band top and 0.37 eV below the conduction-band bottom.", "Counting from the valence-band top, the study from r²SCAN's energies, in the same gap, has (+1/0) at 4.27 eV. That study's energy at a charge of 0 isn't plain r²SCAN's, whose self-interaction tends to spread a carrier. The trapped electron's energy is taken from its orbital, as calculated in the same structure without that carrier. Not all of that study's levels are settled.", "At a charge of +1, it has 4 N at 2.03 to 2.06 Å, where Al had 4 N at 1.91 Å. At a charge of 0, with one unpaired electron and 56% of the atoms' spin on one Hf and one Sc, it has 4 N at 2.06 to 2.14 Å, where Al had 4 N at 1.91 Å. At a charge of −1, with two unpaired electrons and 57% of the atoms' spin on one Hf and one Sc, it has 4 N at 2.07 to 2.25 Å, where Al had 4 N at 1.91 Å, and lies 0.3 Å off the site.", "The defect's own relaxation in HSE06 gained 0.00 eV at +1, 0.00 eV at 0, 0.00 eV at −1, 0.02 eV at −2 and 0.01 eV at −3. With self-interaction taken out, the study in r²SCAN traps an electron 1.08 eV from the conduction-band bottom, at a charge of 0. Methods can differ by half an eV or more on such a carrier, even on one structure.", "At a charge of 0 the defect can capture a hole from the valence-band top, which frees 4.70 eV. The atoms then move, by 2.3 amu^½ Å in mass-weighted distance, and give 0.92 eV to phonons, so the emission peaks at 3.79 eV. Of that relaxation, 0.24 eV is the correction for the cell's size, mostly for the ions' polarisation beyond it. The motion and its forces are only those within the cell. By the forces that set off that motion, the phonons' mean energy is 71 meV, and so the Huang–Rhys factor is 13. That makes the band 0.60 eV wide at half its height in the cold, and 0.64 eV at 300 K. The two states' parabolas cross 3.9 eV up, which is the classical barrier to capture without light. Any error in HSE06's gap passes into these energies. Stiff modes rule the phonons' mean energy, so the Huang–Rhys factor is a lower bound. This isn't the light of a transition within Hf's own d or f shells, which wasn't calculated. This hybrid's light, as it's calculated here, wasn't checked against measurement.", "Where Hf has a partly filled d or f shell, its levels are less sure, since its starting structures and spins come from semilocal functionals, and a hybrid too can misplace such a shell.", "No starting structure put a second electron into the first one's distortion, so a state with two may lie lower than any here, which would deepen its level or add one.", "HSE06 often makes so wide a gap too narrow, by a few tenths of an eV or, in the widest, by over 2 eV, so levels may lie further from one edge or both than is given, and one just inside the true gap may be missed."], "on DD-RSH-CAM": ["Our DFT code then relaxed the perfect cell and eight of the defect's structures in DD-RSH-CAM, on the same lattice. The perfect cell's atoms moved by up to 0.01 Å, which gained 0.01 eV, and the defect's structures were given the same moves beforehand. The valence-band top and the gap of 6.00 eV are DD-RSH-CAM's by our DFT code for the crystal's own cell, whose atoms were relaxed likewise, but on a k-mesh and with its symmetry kept. That hardly changed the gap. DD-RSH-CAM's share of exact exchange falls from 100% at short range to 22% at long range, which is the inverse of the crystal's electronic permittivity, and is half way between at 0.3 Å.", "At each structure's end our DFT code searched for a lower electronic state, with the net spin free. The atoms were held in that search, so it can miss a state that is lower only once they have moved. For the states that count it found none more than 0.03 eV lower.", "With r²SCAN, VASP also relaxed the states that are stable or nearly so in a larger supercell, of 128 atoms whose images lie 11.9 Å apart, and corrected them likewise. That changed their energies by +0.03 eV at +1, +0.06 eV at 0 and +0.04 eV at −1. DD-RSH-CAM wasn't run in that cell, and its energies at those charges are given the same changes. Any other charge takes the change of the nearest one that was repeated without a trapped carrier. Where its own electron is spread and not trapped, that state takes the change of the one without it.", "As the Fermi level rises through the gap, the defect's charge goes from +1 to 0, then −1. (+1/0) lies 5.28 eV above the valence-band top and 0.72 eV below the conduction-band bottom. (0/−1) lies 5.54 eV above the valence-band top and 0.47 eV below the conduction-band bottom.", "Counting from the valence-band top, the study from r²SCAN's energies, in HSE06's gap of 5.3 eV, has (+1/0) at 4.27 eV. That puts (+1/0) 1.08 eV below HSE06's conduction-band bottom. That study's energy at a charge of 0 isn't plain r²SCAN's, whose self-interaction tends to spread a carrier. The trapped electron's energy is taken from its orbital, as calculated in the same structure without that carrier. Not all of that study's levels are settled.", "At a charge of +1, it has 4 N at 2.03 to 2.07 Å, where Al had 4 N at 1.91 Å. At a charge of 0, with one unpaired electron and 55% of the atoms' spin on one Hf and one Sc, it has 4 N at 2.06 to 2.15 Å, where Al had 4 N at 1.91 Å. At a charge of −1, with two unpaired electrons and 57% of the atoms' spin on one Hf and one Sc, it has 4 N at 2.08 to 2.26 Å, where Al had 4 N at 1.91 Å, and lies 0.3 Å off the site.", "The defect's own relaxation in DD-RSH-CAM gained 0.01 eV at +1, 0.01 eV at 0, 0.01 eV at −1, 0.02 eV at −2 and 0.01 eV at −3. With self-interaction taken out, the study in r²SCAN traps an electron 1.08 eV from the conduction-band bottom, at a charge of 0. Methods can differ by half an eV or more on such a carrier, even on one structure.", "At a charge of 0 the defect can capture a hole from the valence-band top, which frees 5.28 eV. The atoms then move, by 2.3 amu^½ Å in mass-weighted distance, and give 0.99 eV to phonons, so the emission peaks at 4.29 eV. Of that relaxation, 0.24 eV is the correction for the cell's size, mostly for the ions' polarisation beyond it. The motion and its forces are only those within the cell. By the forces that set off that motion, the phonons' mean energy is 72 meV, and so the Huang–Rhys factor is 14. That makes the band 0.63 eV wide at half its height in the cold, and 0.67 eV at 300 K. The two states' parabolas cross 4.7 eV up, which is the classical barrier to capture without light. Any error in DD-RSH-CAM's gap passes into these energies. Stiff modes rule the phonons' mean energy, so the Huang–Rhys factor is a lower bound. This isn't the light of a transition within Hf's own d or f shells, which wasn't calculated. This hybrid's light, as it's calculated here, wasn't checked against measurement.", "Where Hf has a partly filled d or f shell, its levels are less sure, since its starting structures and spins come from semilocal functionals, and a hybrid too can misplace such a shell.", "No starting structure put a second electron into the first one's distortion, so a state with two may lie lower than any here, which would deepen its level or add one."]}, "run_times": ["HSE06 single point, with a search for lower states, in our DFT code, 2 runs (64 atoms): 80 to 113 s each on 8 vCPUs (AMD EPYC, Intel Xeon).", "HSE06 relaxation, with a search for lower states, in our DFT code, 7 runs (64 atoms): 65 to 982 s each on 8 vCPUs (AMD EPYC, Intel Xeon).", "HSE06 band edges of the host in our DFT code (16 atoms): 15 s on 16 vCPUs (AMD EPYC).", "HSE06 relaxation of the host's own cell in our DFT code (16 atoms): 73 s on 8 vCPUs (Intel Xeon).", "HSE06 band edges of the host in our DFT code (16 atoms): 43 s on 8 vCPUs (AMD EPYC).", "DD-RSH-CAM single point, with a search for lower states, in our DFT code, 2 runs (64 atoms): 110 to 198 s each on 8 vCPUs (AMD EPYC, Intel Xeon).", "DD-RSH-CAM relaxation, with a search for lower states, in our DFT code, 9 runs (64 atoms): 95 to 1,418 s each on 8 vCPUs (AMD EPYC, Intel Xeon).", "DD-RSH-CAM band edges of the host in our DFT code (16 atoms): 23 s on 16 vCPUs (AMD EPYC).", "DD-RSH-CAM relaxation of the host's own cell in our DFT code (16 atoms): 127 s on 8 vCPUs (Intel Xeon).", "DD-RSH-CAM band edges of the host in our DFT code (16 atoms): 192 s on 8 vCPUs (Intel Xeon).", "HSE06 single point of a reference in our DFT code, 2 runs (1 to 2 atoms): 12 to 78 s each on 8 vCPUs (AMD EPYC).", "r²SCAN single point, with a search for lower states, in our DFT code, 3 runs (64 atoms): 20 to 40 s each on 8 vCPUs (AMD EPYC, Intel Xeon).", "r²SCAN single point of a reference in our DFT code, 2 runs (1 to 2 atoms): 3 to 11 s each on 8 vCPUs (AMD EPYC)."]}